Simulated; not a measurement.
{"formula": "Ge4TeSe3", "space_group": "Pmn2_1", "property": "refractive index and optical absorption", "method": {"name": "r²SCAN+rVV10 by independent particles, moved to HSE06's gap, without excitons, local fields, phonons or spin–orbit coupling", "program": "dft", "known_error": "In our tests on 54 crystals with direct gaps over 1.2 eV, it missed the refractive index measured below the gap by 3% on average, while Abbe numbers were about a quarter too high, and absorption near the edge was often only half the measured."}, "notes": ["Coordinates of k are in the reciprocal axes of the conventional cell.", "The remaining notes are on the crystal's structure and ground state.", "Without spin–orbit coupling, a narrow gap in r²SCAN+rVV10 of a compound of Sb, Te, Hg or Tl can be too wide as well as too narrow."], "caution": "Some of these results are doubtful; see the notes after them.", "values": {"refractive_index_at_long_wavelengths": 5.32, "electronic_permittivity": 28.3, "refractive_index_at_589_nm": 5.05, "refractive_index_at_589_nm_by_polarisation": {"along a": 5.35, "along b": 4.44, "along c": 5.54}, "birefringence_at_long_wavelengths": 0.995, "birefringence_at_589_nm": 1.102, "abbe_number": null, "onset_of_direct_absorption_at_1_per_μm_eV": 0.99, "onset_above_band_gap_eV": 0.1, "onset_of_direct_absorption_at_10_per_μm_eV": 1.22, "direct_absorption_at_589_nm_per_μm": 97, "efficiency_of_an_ideal_solar_cell_0.5_μm_thick_by_direct_absorption_percent": 27.1}, "structure": {"cell": {"a": 11.43, "b": 5.817, "c": 5.823}, "sites": [["Ge", "2a", 0, 0.2087, 0], ["Ge", "2a", 0, 0.7597, 0.4687], ["Ge", "4b", 0.2452, 0.712, 0.9689], ["Te", "2a", 0, 0.2449, 0.5223], ["Se", "2a", 0, 0.7632, 0.0276], ["Se", "4b", 0.2495, 0.2698, 0.0242]], "relaxed_in": "r²SCAN+rVV10", "starting_structure": "a calculated one from the Alexandria database"}, "ground_state": {"method": "r²SCAN+rVV10", "program": "dft", "energy_above_hull_meV_per_atom": 69, "magnetic_order": "none"}, "notes_on_the_results": {"notes": ["Every transition is moved up by 0.18 eV, which makes the least direct gap 0.94 eV, as in HSE06. The band gap in HSE06 is 0.88 eV, and without phonons nothing is absorbed between the two.", "The transition across r²SCAN+rVV10's least direct gap, at a point near k = (0, 0.5, 0.45), is allowed: its Kane energy 2|p|²/m is 1.38 eV, as a mean over polarisations (4.2 along a, 0.00 along b and 0.00 along c).", "The polarisations' onsets lie close together: their spread, from where one reaches 1 per μm to where all do, is 0.06 eV.", "Up to 8 eV, the mean ε₂, smoothed, has a peak of 51 at 1.9 eV.", "Light of 589 nm lies above the direct gap, so the index there is the real part of a complex one, which we haven't tested and which can change fast with the wavelength. The mean index doesn't rise from 656 nm to 486, where it is 6.58 and 3.52, so it has no Abbe number.", "Sunlight (AM1.5G) offers 52.1 mA/cm² above the band gap of 0.88 eV, of which a film 500 nm thick on a mirror, with no reflection at its front, absorbs 49.3 by direct transitions. With only the radiative loss of a perfect absorber with that gap, a film's efficiency would be 27.1%.", "Spin–orbit coupling, which is left out, narrows the least direct gap by 0.06 eV, and may move the onsets by as much.", "The onsets share the error of HSE06's gap. In our tests on 27 semiconductors to which it gave under 1 eV, HSE06 missed the measured gap by 0.2 eV on average."]}, "run_times": {"this_property": ["HSE06 single point with band energies (16 atoms, 75 k-points, bands at 7 k-points): 50 s on 32 vCPUs (AMD EPYC).", "r²SCAN+rVV10 single point with independent-particle optics (16 atoms, 100 k-points, 72 empty bands): 63 min on 4 vCPUs (AMD EPYC).", "r²SCAN+rVV10 single point with independent-particle optics (16 atoms, 100 k-points, 1 k-point for the optics, 24 empty bands): 26 s on 16 vCPUs (AMD EPYC).", "Together these used 4.8 vCPU-hours."]}}